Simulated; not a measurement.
{"formula": "Sr2MgPd3Ge4", "space_group": "P-4m2", "property": "electric field gradients and quadrupole couplings", "method": {"name": "r²SCAN", "program": "our DFT code", "known_error": "In our tests on 74 crystals, 83 quadrupole couplings of various elements lay typically 10% from the measured ones, and within 25% four times in five, though small ones can be far off."}, "notes": ["The gradients are for atoms at rest. Vzz is the tensor's principal value of largest size. A coupling is the size of eQVzz/h, for the isotope's tabulated quadrupole moment Q (Stone, IAEA, INDC(NDS)-0833, 2021). A site's number counts its element's sites in the structure's order."], "caution": "Some of these results are doubtful; see the notes after them.", "values": {"sites": {"Sr": {"Vzz_1e21_V_per_m2": 2.77, "asymmetry": 0.26, "isotope": "87Sr", "quadrupole_coupling_size_MHz": 20.5, "highest_NQR_line_MHz": 3.39}, "Mg": {"Vzz_1e21_V_per_m2": -0.12, "asymmetry": 0.0, "Vzz_axis": "along c", "isotope": "25Mg", "quadrupole_coupling_size_MHz": 0.579, "highest_NQR_line_MHz": 0.174}, "Pd1": {"Vzz_1e21_V_per_m2": 1.08, "asymmetry": 0.0, "isotope": "105Pd", "quadrupole_coupling_size_MHz": 17.2, "highest_NQR_line_MHz": 5.17}, "Pd2": {"Vzz_1e21_V_per_m2": -1.85, "asymmetry": 0.16, "isotope": "105Pd", "quadrupole_coupling_size_MHz": 29.6, "highest_NQR_line_MHz": 8.82}, "Ge1": {"Vzz_1e21_V_per_m2": -7.91, "asymmetry": 0.0, "isotope": "73Ge", "quadrupole_coupling_size_MHz": 37.5, "highest_NQR_line_MHz": 6.25}, "Ge2": {"Vzz_1e21_V_per_m2": -8.19, "asymmetry": 0.0, "isotope": "73Ge", "quadrupole_coupling_size_MHz": 38.8, "highest_NQR_line_MHz": 6.47}, "Ge3": {"Vzz_1e21_V_per_m2": -6.28, "asymmetry": 0.13, "isotope": "73Ge", "quadrupole_coupling_size_MHz": 29.8, "highest_NQR_line_MHz": 4.96}}}, "structure": {"cell": {"a": 4.38, "c": 10.651}, "sites": [["Sr", "2g", 0, 0.5, 0.2566], ["Mg", "1a", 0, 0, 0], ["Pd", "1b", 0.5, 0.5, 0], ["Pd", "2g", 0, 0.5, 0.6202], ["Ge", "1c", 0.5, 0.5, 0.5], ["Ge", "1d", 0, 0, 0.5], ["Ge", "2g", 0, 0.5, 0.858]], "relaxed_in": "r²SCAN", "starting_structure": "a calculated one from the Alexandria database"}, "ground_state": {"method": "r²SCAN", "program": "our DFT code", "energy_above_hull_meV_per_atom": 55, "magnetic_order": "none"}, "notes_on_the_results": {"notes": ["At Mg, a coarser mesh of k-points changes the gradient by 16%.", "The gradient at Pd1 and Pd2 is what is left of large parts that cancel. In our repeats of gradients over 0.3 × 10²¹ V/m² that passed our other checks, our DFT code's and VASP's sizes differed by over a quarter at 3 of 36 sites of Pd and 12 of 55 of Pt.", "At Sr, Pd1, Pd2, Ge1, Ge2 and Ge3, a coarser mesh of k-points may change the gradient by up to a quarter, or by 0.04 × 10²¹ V/m² where it is small."]}, "run_times": {"this_property": ["Our DFT code, r²SCAN single point with electric field gradients, 2 runs (10 atoms): 16 s (968 k-points) and 23 s (1,960 k-points) on 16 vCPUs (AMD EPYC)."]}}